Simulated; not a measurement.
{"material": "amorphous Sb₃₃Ge₁₇Te₅₀", "family": "selector and phase-change alloys", "design": {"base": "Te", "second": "Ge", "second_percent": 17, "third": "Sb", "third_percent": 33, "fourth": null, "fourth_percent": 0}, "nominal_atomic_percent": {"Ge": 17.0, "Sb": 33.0, "Te": 50.0}, "method": "One cell of this glass, which learned potentials quenched from the melt and DFT then relaxed. One cell's values scatter about the glass's. The melts were cooled under a load, which was chosen to bring six trial glasses near their measured densities. So fast a quench leaves more disorder than a real glass has, and the composition may really crystallise or unmix. The cells were relaxed in r²SCAN+rVV10 at one k-point, without spin, first by VASP and then more tightly by our DFT code, which moved this cell's atoms by up to 0.62 Å. The density, the neighbours, the spectrum and HSE06's levels are our DFT code's, of the cells as it left them. The moduli, the formation energy and any dielectric constant are VASP's, of the cells as VASP had left them. A cell counts as relaxed if no force is over 0.15 eV/Å. A learned potential proposes how the ions follow a strain or a field, and directions in which it slides are pinned. That can leave one cell's modulus a fifth too high. The moduli are Voigt's averages, an upper bound. Neighbours are counted within 0.4 Å of the sum of their covalent radii but not across four-membered rings, and their means are over the atoms. The mean bond length averages each kind of bond's median. The formation energy is from the elements' crystals and molecules, whose runs had their own cutoff and k-meshes, with no correction. The electrons' responses are plain r²SCAN's. The spectrum is our DFT code's, of independent electrons on a 2×2×2 mesh, with the empty bands raised by HSE06's shift. Tauc's line is fitted where α is 100,000 to 400,000 per cm. The index is at 1550 nm, from that spectrum alone. The index leaves out the defects' absorption, below the Tauc gap or under 0.25 eV in r²SCAN. A nearly gapless cell's index can be a fifth from the others'. In plain r²SCAN this cell's gap is 0.50 eV at Γ, but 0.39 eV on the spectrum's mesh, so a gap at Γ overstates its band gap.", "check_against_measurements": {"summary": "Against measurements on chalcogenide films and glasses, this method's mean error, and its root-mean-square error in a change, were: density 3% low and 4% (32 cases, and 1 with no value); Young's modulus 14% low and 20% (32 cases); index 7% high and 11% (18 cases); dielectric constant κ 4% high and 24% (8 cases, and 2 with no value); Tauc gap 22% low and 29% (27 cases). Over amorphous materials of all sorts, they were 1% high and 2% for 50 bond lengths, and 1% high and 13% for 53 coordination numbers. Between like materials the Tauc gap did no better than predicting no change. There were too few cases to judge dielectric constant κ. No formation energy or thermal conductivity was compared. The check didn't have our DFT code's relaxation, spectra and levels, so the errors with those are untested.", "properties": {"density": {"bar": "met", "least_change_taken_as_resolved": "10%"}, "Young's modulus": {"bar": "missed, with an error in a change of 20%, against a bar of 13% and 44% for predicting no change", "least_change_taken_as_resolved": "22%"}, "refractive index": {"bar": "missed, with an error in a change of 11%, against a bar of 3.5% and 22% for predicting no change", "least_change_taken_as_resolved": "13%"}, "mean bond length": {"bar": "missed, with an error in a change of 2.7% among films, against a bar of 2% and 22% for predicting no change", "least_change_taken_as_resolved": "4%"}, "mean coordination number": {"bar": "missed, with an error in a change of 13% (15% among films), against a bar of 10% and 69% for predicting no change", "least_change_taken_as_resolved": "17%"}}, "failed": {"Tauc gap, between like materials": "an error in a change of 29%, against a bar of 9% and 24% for predicting no change"}}, "atoms_in_the_cell": {"Ge": 17, "Sb": 34, "Te": 51}, "density_g_per_cm3": 5.827, "youngs_modulus_gpa": null, "mean_coordination": 2.843, "mean_bond_length_angstrom": 2.838, "formation_energy_ev_per_atom": 0.049, "refractive_index": 5.332, "tauc_gap_ev": 0.605, "bulk_modulus_gpa": null, "shear_modulus_gpa": null, "hse06_gap_between_levels_at_gamma_ev": 0.722, "failures": ["It gave no response to a field. As VASP had left it, its gap in r²SCAN is under 0.25 eV on the spectrum's finer mesh, which is too narrow for a finite field, and its response is left out."], "structure_from_the_learned_potential": {"cubic_cell_side_angstrom": 14.871, "positions_angstrom": {"Ge": [[8.932, 9.531, 13.745], [7.77, 5.106, 8.135], [11.239, 3.334, 1.792], [10.885, 6.432, 6.338], [2.679, 5.192, 3.876], [11.206, 6.265, 3.906], [12.629, 0.6, 6.687], [7.591, 11.069, 8.584], [4.359, 6.054, 10.535], [10.991, 13.632, 2.467], [13.105, 6.952, 7.317], [9.799, 2.047, 0.032], [7.475, 13.491, 9.23], [9.267, 9.179, 9.322], [1.114, 10.111, 3.769], [14.808, 12.953, 14.008], [1.864, 3.013, 1.28]], "Sb": [[14.348, 1.774, 12.766], [3.714, 11.596, 7.747], [14.785, 10.882, 7.347], [6.559, 13.696, 5.015], [7.175, 13.262, 1.195], [1.605, 11.394, 1.485], [6.499, 1.022, 12.495], [2.225, 0.919, 12.826], [14.671, 1.268, 9.621], [6.373, 7.435, 9.259], [0.481, 5.844, 11.014], [13.829, 7.657, 1.02], [10.267, 12.325, 6.626], [14.365, 0.413, 2.484], [5.045, 14.48, 14.532], [9.05, 4.873, 12.356], [10.621, 8.88, 3.281], [7.716, 6.428, 0.605], [13.932, 8.098, 9.718], [3.223, 0.223, 3.481], [4.9, 9.747, 13.137], [6.842, 6.63, 4.701], [10.074, 1.378, 9.878], [3.089, 2.47, 9.758], [5.131, 4.844, 2.816], [5.484, 1.675, 8.205], [8.754, 2.625, 5.15], [1.805, 6.958, 5.799], [4.862, 3.609, 11.765], [4.876, 1.842, 1.694], [4.237, 6.175, 0.388], [1.361, 10.447, 11.04], [11.94, 7.971, 11.908], [0.993, 9.231, 14.567]], "Te": [[2.841, 7.471, 12.137], [7.318, 1.025, 2.933], [11.354, 1.226, 3.571], [6.233, 10.98, 6.269], [12.825, 14.337, 12.933], [12.804, 12.973, 5.605], [9.739, 14.221, 0.058], [12.301, 14.479, 9.269], [4.946, 7.447, 6.789], [13.378, 4.859, 3.658], [7.946, 8.749, 2.288], [1.867, 0.009, 0.776], [7.379, 3.081, 14.488], [14.088, 8.435, 5.264], [2.55, 5.13, 8.793], [3.273, 8.65, 4.097], [5.464, 10.306, 9.931], [10.294, 10.447, 11.534], [4.107, 14.819, 6.317], [1.539, 2.782, 4.063], [13.916, 4.486, 6.712], [13.972, 2.644, 0.67], [6.306, 4.011, 6.092], [10.483, 6.253, 10.216], [1.631, 12.141, 5.427], [4.773, 12.496, 3.066], [13.724, 12.513, 1.659], [13.475, 3.856, 9.619], [8.851, 8.028, 6.364], [4.464, 8.979, 0.997], [10.942, 2.643, 12.513], [9.074, 12.201, 3.926], [2.314, 3.713, 13.246], [10.198, 4.082, 7.319], [0.957, 12.74, 9.41], [10.404, 6.025, 14.686], [11.755, 9.553, 0.745], [2.223, 9.181, 8.144], [3.05, 11.98, 12.812], [11.406, 9.971, 7.829], [8.422, 0.299, 7.362], [7.424, 3.299, 10.095], [5.093, 14.35, 10.086], [7.111, 11.597, 13.543], [9.122, 4.734, 3.148], [13.933, 10.582, 12.941], [0.465, 0.905, 6.949], [9.002, 14.044, 11.295], [7.204, 7.532, 12.78], [13.697, 5.853, 13.636], [1.62, 5.846, 1.522]]}}, "structure_relaxed_by_dft": {"cubic_cell_side_angstrom": 15.017, "positions_angstrom": {"Ge": [[9.052, 9.56, 13.729], [7.963, 4.967, 7.986], [11.812, 3.271, 1.677], [10.935, 6.343, 6.354], [2.412, 5.495, 4.102], [11.212, 6.174, 3.89], [12.257, 0.543, 6.701], [7.664, 11.067, 8.722], [4.154, 6.334, 10.517], [11.248, 13.61, 2.556], [13.151, 7.058, 7.303], [10.566, 1.73, 14.771], [7.472, 13.486, 9.522], [9.398, 8.998, 9.461], [1.074, 10.381, 3.609], [0.115, 13.114, 14.315], [2.37, 3.403, 1.657]], "Sb": [[14.908, 1.935, 12.956], [3.38, 12.608, 7.76], [14.844, 11.164, 7.285], [6.727, 13.574, 5.138], [7.712, 12.914, 0.888], [2.03, 11.289, 1.201], [6.645, 1.071, 12.664], [2.724, 1.25, 12.913], [14.595, 1.264, 9.629], [6.305, 7.359, 9.247], [0.409, 5.857, 10.914], [13.712, 7.948, 1.167], [10.208, 12.183, 6.906], [14.937, 0.455, 2.647], [5.553, 14.452, 14.808], [9.25, 4.884, 12.477], [10.44, 8.829, 3.325], [7.615, 6.396, 0.513], [14.076, 8.178, 9.743], [3.695, 0.113, 3.368], [4.844, 9.824, 13.135], [6.891, 6.14, 4.712], [9.903, 1.609, 9.86], [2.943, 2.579, 10.276], [4.716, 5.049, 2.773], [5.199, 1.463, 8.73], [9.101, 2.388, 5.061], [1.667, 7.427, 5.986], [4.846, 4.059, 11.851], [5.601, 1.61, 1.736], [3.973, 6.636, 0.516], [1.174, 10.498, 10.907], [12.189, 8.123, 12.01], [0.683, 9.288, 14.62]], "Te": [[2.702, 7.771, 12.174], [7.902, 0.596, 2.952], [11.82, 1.165, 3.409], [5.817, 11.288, 6.721], [13.36, 14.669, 12.995], [12.622, 13.042, 5.696], [10.268, 13.957, 14.973], [12.181, 14.77, 9.403], [4.964, 7.026, 6.771], [13.405, 4.849, 3.462], [7.775, 8.582, 2.315], [2.218, 0.12, 0.967], [8.067, 2.739, 14.53], [14.144, 8.566, 5.234], [2.318, 5.6, 8.795], [3.216, 8.991, 4.258], [5.598, 10.029, 10.083], [10.349, 10.539, 11.51], [3.912, 0.251, 6.539], [1.733, 2.943, 4.327], [14.135, 4.577, 6.818], [14.505, 2.626, 0.774], [6.582, 3.514, 6.009], [10.649, 6.433, 10.33], [1.5, 12.54, 5.358], [5.006, 12.588, 3.059], [13.887, 12.937, 1.8], [13.49, 4.001, 9.516], [8.781, 7.771, 6.461], [4.337, 9.563, 1.045], [11.337, 2.781, 12.314], [8.867, 11.755, 4.413], [2.582, 4.013, 13.678], [10.429, 3.948, 7.325], [0.429, 12.944, 9.508], [10.408, 6.135, 14.899], [11.658, 9.887, 0.958], [2.266, 9.748, 8.232], [3.02, 11.996, 12.58], [11.479, 9.863, 7.911], [8.334, 0.095, 7.621], [7.484, 3.491, 10.224], [5.026, 14.14, 10.311], [7.266, 11.631, 13.318], [9.305, 4.483, 3.084], [13.889, 10.948, 13.251], [14.943, 1.015, 6.884], [8.909, 14.505, 11.607], [7.226, 7.553, 12.931], [13.587, 6.133, 13.929], [1.405, 6.124, 1.67]]}}, "structure_as_vasp_had_left_it": {"cubic_cell_side_angstrom": 14.999, "positions_angstrom": {"Ge": [[9.054, 9.497, 13.835], [7.854, 5.14, 8.043], [11.503, 3.259, 1.791], [10.844, 6.432, 6.356], [2.444, 5.389, 4.065], [11.199, 6.264, 3.893], [12.742, 0.62, 6.678], [7.626, 11.072, 8.704], [4.279, 6.192, 10.616], [11.15, 13.572, 2.494], [13.103, 7.002, 7.268], [10.216, 1.903, 14.884], [7.551, 13.509, 9.457], [9.394, 9.064, 9.367], [1.073, 10.298, 3.617], [0.134, 13.069, 14.251], [1.918, 3.191, 1.481]], "Sb": [[14.745, 1.926, 12.876], [3.458, 12.365, 7.684], [14.848, 11.133, 7.304], [6.7, 13.592, 5.104], [7.476, 13.06, 0.948], [2.05, 11.245, 1.233], [6.577, 1.107, 12.602], [2.534, 1.17, 12.992], [14.666, 1.375, 9.718], [6.238, 7.486, 9.259], [0.349, 5.703, 11.035], [13.709, 7.909, 1.166], [10.362, 12.261, 6.789], [14.655, 0.445, 2.577], [5.326, 14.525, 14.713], [9.239, 4.902, 12.485], [10.452, 8.984, 3.342], [7.611, 6.367, 0.575], [14.143, 8.027, 9.651], [3.457, 0.11, 3.386], [4.896, 9.803, 13.117], [6.825, 6.398, 4.638], [10.082, 1.464, 9.881], [3.29, 2.519, 10.154], [4.841, 5.121, 2.837], [5.593, 1.605, 8.449], [8.867, 2.512, 5.171], [1.63, 7.251, 5.979], [5.106, 3.855, 11.988], [5.289, 1.669, 1.701], [3.993, 6.586, 0.522], [1.225, 10.516, 10.938], [12.2, 8.098, 11.893], [0.742, 9.218, 14.616]], "Te": [[2.731, 7.653, 12.153], [7.608, 0.749, 2.993], [11.621, 1.13, 3.456], [5.922, 11.127, 6.57], [13.287, 14.589, 12.977], [12.802, 13.066, 5.599], [10.073, 14.171, 14.995], [12.378, 14.708, 9.323], [4.893, 7.091, 6.824], [13.454, 4.898, 3.651], [7.781, 8.646, 2.329], [2.005, 0.19, 0.83], [7.762, 2.917, 14.584], [14.131, 8.575, 5.277], [2.429, 5.149, 8.97], [3.185, 8.866, 4.279], [5.511, 10.191, 10.081], [10.407, 10.449, 11.642], [4.282, 0.128, 6.266], [1.645, 2.847, 4.236], [13.934, 4.518, 6.574], [14.221, 2.659, 0.717], [6.412, 3.764, 6.025], [10.601, 6.378, 10.299], [1.555, 12.457, 5.362], [4.943, 12.583, 3.038], [13.842, 12.852, 1.716], [13.433, 3.954, 9.546], [8.761, 7.93, 6.628], [4.361, 9.515, 1.07], [11.231, 2.695, 12.469], [9.022, 11.795, 4.239], [2.655, 3.938, 13.635], [10.292, 4.046, 7.328], [0.639, 12.949, 9.491], [10.416, 6.141, 14.856], [11.664, 9.905, 0.916], [2.304, 9.684, 8.205], [3.076, 12.015, 12.575], [11.602, 10.033, 8.057], [8.447, 0.127, 7.516], [7.52, 3.363, 10.169], [5.122, 14.4, 10.219], [7.284, 11.613, 13.369], [9.234, 4.574, 3.14], [13.926, 10.849, 13.187], [0.461, 0.798, 7.099], [9.172, 14.229, 11.423], [7.212, 7.498, 12.936], [13.582, 6.021, 13.948], [1.415, 6.106, 1.69]]}}, "notes_on_the_results": {"why_null": "Values of youngs_modulus_gpa, bulk_modulus_gpa and shear_modulus_gpa that aren't known to be sound are left out."}, "run_times": ["melt and quench on a learned NEP in LAMMPS, and an anneal on PET-MAD-S 1.6, 6 runs (98 to 102 atoms): 854 to 1,156 s each on 4 vCPUs (AMD EPYC).", "r²SCAN+rVV10 relaxation in our DFT code, 6 runs (98 to 102 atoms): 74 to 267 s each on 8 vCPUs (AMD EPYC, Intel Xeon).", "r²SCAN optical spectrum and HSE06 levels in our DFT code, 6 runs (98 to 102 atoms): 118 to 210 s each on 16 vCPUs (AMD EPYC, Intel Xeon)."]}